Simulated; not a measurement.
{"formula": "TbCu4Ag", "space_group": "F-43m", "property": "orbital make-up of the electronic states", "method": {"name": "r²SCAN, with Löwdin's projections of the states", "program": "our DFT code", "known_error": "In our tests on 61 crystals, our DFT code and VASP agreed within 0.05 eV on a centre and 1 point on a share nine times in ten, but another choice of orbitals often changes a share by 10 to 60% of itself, and typically moves a centre by 0.1 eV, or by 0.3 for an early metal's d and 0.7 for a metal's p."}, "notes": ["Our DFT code projects the states on free atoms' orbitals, made orthogonal by Löwdin's method, and our own script averages over energy, so counts and shares are approximate.", "A shell's centre is the mean energy of the middle 80% of its filled states, over all its element's atoms, and its marks are the means around their 10% and 90% points. Its count includes its share of the bonds, so a formally empty shell has one too.", "Energies are from the Fermi level, and states are counted down to −12 eV, or −17 for Tb 5d. A shell may have gaps between its marks, so its centre is a mean and needn't be a level. Weight in a distant band can pull a mark far out, and the centre too.", "Densities of states are of both spins, and are converged to about 5%, except beside narrow peaks and in dips. Those at the Fermi level are averaged over about 0.1 eV, so beside a steep edge they take in its tail.", "The d shell of Tb is wide enough to take in part of the neighbours' states, so its weight in the filled states and at the Fermi level can be too high.", "The remaining notes are on the crystal's structure and ground state.", "Tb is calculated as trivalent, with its 4f electrons held in the core, so their moment and levels are left out. Its PAW file is pslibrary's, regenerated with an added f projector that was set by agreement with VASP."], "caution": "Some of these results are doubtful; see the notes after them.", "structure": {"cell": {"a": 7.083}, "sites": [["Tb", "4a", 0, 0, 0], ["Cu", "16e", 0.6238, 0.6238, 0.6238], ["Ag", "4c", 0.25, 0.25, 0.25]], "relaxed_in": "r²SCAN", "starting_structure": "a calculated one from the Materials Project"}, "values": {"filled_shells": {"Tb 5d": {"electrons_per_atom": 2.6, "centre_eV": -2.7, "lower_mark_eV": -5.7, "upper_mark_eV": -0.2}, "Cu 3d": {"electrons_per_atom": 9.7, "centre_eV": -3.1, "lower_mark_eV": -4.3, "upper_mark_eV": -2.1}, "Ag 4d": {"electrons_per_atom": 9.8, "centre_eV": -5.11, "lower_mark_eV": -5.7, "upper_mark_eV": -3.4}}, "states_at_the_fermi_level_per_eV_per_atom": 0.54, "mean_states_per_eV_per_atom_in_ranges_from_the_fermi_level": {"−1.5 to 0 eV": 0.33, "−0.3 to 0 eV": 0.61, "0 to 0.3 eV": 0.37, "0 to 1.5 eV": 0.24}, "shares_at_the_fermi_level_percent": {"Tb 5d": 33, "Cu 3d": 22, "Ag 4d": 1, "the rest": 44}, "states_at_the_fermi_level_per_eV_per_atom_of_its_element": {"Tb 5d": 1.08, "Cu 3d": 0.18, "Ag 4d": 0.026}}, "ground_state": {"method": "r²SCAN", "program": "our DFT code", "energy_above_hull_meV_per_atom": 0, "magnetic_order_without_4f_moments": "none"}, "notes_on_the_results": {"notes": ["Within 1.5 eV of the Fermi level the density of states, per eV and atom and averaged over about 0.1 eV, is highest (0.63) at −0.20 eV. It stays above half of that from −0.53 to +0.72 eV. Within 1.5 eV of the Fermi level it is lowest (0.035) at +1.20 eV.", "The rest of the states lies in shells that aren't named, such as most elements' outer s, or in no orbital, as between the atoms. At the Fermi level it is so large that the named shells are a poor description. Most metals' empty p shells aren't projected on, so their neighbours' counts and shares take in part of that weight."]}, "run_times": {"this_property": ["Our DFT code, r²SCAN single point with density of states (6 atoms, 9×9×9 k-mesh, 16×16×16 k-mesh for the density of states): 26 s on 4 vCPUs (AMD EPYC)."]}}